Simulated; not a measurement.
{"formula": "CrNiAl12", "space_group": "Amm2", "property": "Bader charges", "method": {"name": "r²SCAN, with Bader's analysis of an all-electron density by linearised augmented plane waves (LAPW), on the structure that was relaxed by PAW", "program": "The DFT code, after a first analysis in the DFT code", "known_error": "LAPW is used since a transition metal here has several Al neighbours, and the boundary between them is sensitive to the density near Al. We give no figure for LAPW's own error, and these values are for one functional, one volume and one k-mesh, and for its default basis. The DFT code warns that the density near some atoms is so flat that even a small error or strain could create a maximum there, and change an atom's charge by over 1 e."}, "notes": ["Sites are numbered by element in the order of the structure's list, and are given only where an element's atoms differ by 0.05 e or more.", "A Bader charge is not an oxidation state: in a salt it's usually smaller, and in an alloy it also counts how the atoms share the space.", "Our own script averages the atoms' charges, and gives any maximum of the density on a bond between two like atoms of a non-metal or metalloid to those atoms.", "Electrons between the atoms, as in an electride, count as an atom's unless the density has a maximum there.", "The remaining notes are on the crystal's structure and ground state.", "r²SCAN puts the magnetic metals Cr, Fe and Co too low in energy beside many of their compounds, so one that has been made can seem unstable, most of all where that element is among its competing phases.", "r²SCAN can give a metal moments that are too large, or that the real one lacks, and can choose the wrong order."], "values": {"mean_charges_e": {"Cr": -2.94, "Ni": -3.94, "Al": 0.57}, "charges_of_unlike_sites_e": {"Al1": 0.46, "Al2": 0.41, "Al3": 0.69, "Al4": 0.82, "Al5": 0.52}, "mean_basin_volumes_Å3": {"Cr": 25.0, "Ni": 28.2, "Al": 13.2}}, "structure": {"cell": {"a": 8.699, "b": 7.457, "c": 6.53}, "sites": [["Cr", "2a", 0, 0, 0], ["Ni", "2b", 0.5, 0, 0.0673], ["Al", "4c", 0.1513, 0, 0.6802], ["Al", "4c", 0.3467, 0, 0.3856], ["Al", "4d", 0, 0.181, 0.3284], ["Al", "4e", 0.5, 0.1827, 0.7389], ["Al", "8f", 0.2526, 0.1781, 0.0285]], "relaxed_in": "r²SCAN", "starting_structure": "a calculated one, made by putting other elements into a structure from the Materials Project or the Crystallography Open Database and relaxing it with the learned potential PET-OMat"}, "ground_state": {"method": "r²SCAN", "program": "dft", "energy_above_hull_meV_per_atom": 56, "magnetic_order": "antiferromagnetic"}, "notes_on_the_results": {"notes": ["No other run in this record confirms LAPW's figures.", "The LAPW run was spin-polarised, and its cell of 28 atoms ended with an absolute magnetisation of 3.08 μB, for the first analysis's 3.01."]}, "run_times": {"this_property": ["r²SCAN single point with Bader charges (28 atoms, 240 k-points, spin-polarised): 2.2 min on 16 vCPUs (AMD EPYC).", "r²SCAN all-electron LAPW single point with Bader charges (28 atoms, 240 k-points, spin-polarised): 9.2 min on 16 vCPUs (Intel Xeon).", "Together these used 3.0 vCPU-hours."]}}